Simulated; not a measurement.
{"series": "Core levels of the products of the adsorption of SF6 on the bare nonpolar faces of hexagonal semiconductors", "what_changes": "the compound", "about": "These values are gathered from the members' own records, and the series may have further members that aren't given here. A pair of members is compared in the methods that have both. The methods disagree on it if two put it in opposite orders, each by more than any stated margin, and it's otherwise too close to tell if one is within that margin. Signs are counted likewise. A percentage is null where the mean size is within the margin. Agreement between methods doesn't show that they're right.", "quantities": [{"quantity": "S 2p3/2 binding energy from the clean face's vacuum level, in eV", "methods_and_checks": ["Plane-wave PAW DFT in VASP 6.6.1, as the difference of total energies with and without a core hole, corrected on a surface for the hole's periodic images. Each functional takes the same structure, which r²SCAN+rVV10 in our DFT code relaxed, mostly from a learned potential's proposal. Each element's binding energies are tied to one measured line, so the functionals' agreement on their size shows little, and it's their changes between members that test them. The runs have a frozen core, and on our test molecules r²SCAN's 2p shifts of Al, Si, P and S were on average 6 to 7% larger than all-electron PySCF's, by up to 0.6 eV, and some metals' were off by as large a share or more. A small shift whose initial- and final-state parts nearly cancel can be off by a larger one. A member with unlike atoms of an element gives the sort that its note names. Unless the quantity names an element, that atom can be of another element from one member to the next, as the one that binds comes first. Outside metals each face has its own zero, its vacuum level, so a change of binding energy between faces includes that of their potentials, and spectra wouldn't show it as it stands. Members can differ in their site and coverage, and their own records have the known errors."], "members": [{"member": "bare AlN(10-10)", "note": "2p3/2 of S in F3S, bonded to 3 F, and to N of the surface; its own record has a doubt; its sort is unchecked against measurements. Its energy was slow to settle, probably as electrons drifted into a level that the hole pulls down, so every functional's value may include some or all of that transfer.", "r²SCAN": 176.67, "HSE06": 177.15, "PBEsol": 176.07}, {"member": "bare GaN(10-10)", "note": "2p3/2 of S in F3S, bonded to 3 F, and to N of the surface; its own record has a doubt; its sort is unchecked against measurements. Its energy was slow to settle, probably as electrons drifted into a level that the hole pulls down, so every functional's value may include some or all of that transfer.", "r²SCAN": 173.06, "HSE06": 173.64, "PBEsol": 172.77}], "agreement": {"margin": 0.1, "all methods": {"on_each_member's_sign": {"agree": 2, "disagree": 0}, "on_each_pair's_order": {"agree": 1, "disagree": 0}}, "HSE06 against r²SCAN": {"on_each_member's_sign": {"agree": 2, "disagree": 0}, "on_each_pair's_order": {"agree": 1, "disagree": 0}, "mean_difference": 0.53, "mean_absolute_difference_as_percent_of_the_mean_size": 0.3, "mean_absolute_difference_in_changes_between_members_as_percent_of_their_mean_size": 2.8}, "PBEsol against r²SCAN": {"on_each_member's_sign": {"agree": 2, "disagree": 0}, "on_each_pair's_order": {"agree": 1, "disagree": 0}, "mean_difference": -0.445, "mean_absolute_difference_as_percent_of_the_mean_size": 0.3, "mean_absolute_difference_in_changes_between_members_as_percent_of_their_mean_size": 8.6}}}, {"quantity": "shift from free SF6's S bonded to 6 F, in eV", "methods_and_checks": ["Plane-wave PAW DFT in VASP 6.6.1, as the difference of total energies with and without a core hole, corrected on a surface for the hole's periodic images. Each functional takes the same structure, which r²SCAN+rVV10 in our DFT code relaxed, mostly from a learned potential's proposal. Each element's binding energies are tied to one measured line, so the functionals' agreement on their size shows little, and it's their changes between members that test them. The runs have a frozen core, and on our test molecules r²SCAN's 2p shifts of Al, Si, P and S were on average 6 to 7% larger than all-electron PySCF's, by up to 0.6 eV, and some metals' were off by as large a share or more. A small shift whose initial- and final-state parts nearly cancel can be off by a larger one. A member with unlike atoms of an element gives the sort that its note names. Unless the quantity names an element, that atom can be of another element from one member to the next, as the one that binds comes first. Outside metals each face has its own zero, its vacuum level, so a change of binding energy between faces includes that of their potentials, and spectra wouldn't show it as it stands. Members can differ in their site and coverage, and their own records have the known errors."], "members": [{"member": "bare AlN(10-10)", "note": "2p3/2 of S in F3S, bonded to 3 F, and to N of the surface; counted from free SF6's S bonded to 6 F; its own record has a doubt; its sort is unchecked against measurements. Its energy was slow to settle, probably as electrons drifted into a level that the hole pulls down, so every functional's value may include some or all of that transfer.", "r²SCAN": -3.42, "HSE06": -3.24, "PBEsol": -3.5}, {"member": "bare GaN(10-10)", "note": "2p3/2 of S in F3S, bonded to 3 F, and to N of the surface; counted from free SF6's S bonded to 6 F; its own record has a doubt; its sort is unchecked against measurements. Its energy was slow to settle, probably as electrons drifted into a level that the hole pulls down, so every functional's value may include some or all of that transfer.", "r²SCAN": -7.03, "HSE06": -6.75, "PBEsol": -6.8}], "agreement": {"margin": 0.1, "all methods": {"on_each_member's_sign": {"agree": 2, "disagree": 0}, "on_each_pair's_order": {"agree": 1, "disagree": 0}}, "HSE06 against r²SCAN": {"on_each_member's_sign": {"agree": 2, "disagree": 0}, "on_each_pair's_order": {"agree": 1, "disagree": 0}, "mean_difference": 0.23, "mean_absolute_difference_as_percent_of_the_mean_size": 4.4, "mean_absolute_difference_in_changes_between_members_as_percent_of_their_mean_size": 2.8}, "PBEsol against r²SCAN": {"on_each_member's_sign": {"agree": 2, "disagree": 0}, "on_each_pair's_order": {"agree": 1, "disagree": 0}, "mean_difference": 0.075, "mean_absolute_difference_as_percent_of_the_mean_size": 3.0, "mean_absolute_difference_in_changes_between_members_as_percent_of_their_mean_size": 8.6}}}, {"quantity": "F 1s binding energy from the clean face's vacuum level, in eV", "methods_and_checks": ["Plane-wave PAW DFT in VASP 6.6.1, as the difference of total energies with and without a core hole, corrected on a surface for the hole's periodic images. Each functional takes the same structure, which r²SCAN+rVV10 in our DFT code relaxed, mostly from a learned potential's proposal. Each element's binding energies are tied to one measured line, so the functionals' agreement on their size shows little, and it's their changes between members that test them. The runs have a frozen core, and on our test molecules r²SCAN's 2p shifts of Al, Si, P and S were on average 6 to 7% larger than all-electron PySCF's, by up to 0.6 eV, and some metals' were off by as large a share or more. A small shift whose initial- and final-state parts nearly cancel can be off by a larger one. A member with unlike atoms of an element gives the sort that its note names. Unless the quantity names an element, that atom can be of another element from one member to the next, as the one that binds comes first. Outside metals each face has its own zero, its vacuum level, so a change of binding energy between faces includes that of their potentials, and spectra wouldn't show it as it stands. Members can differ in their site and coverage, and their own records have the known errors."], "members": [{"member": "bare AlN(10-10)", "note": "1s of F, bonded to Al of the surface; the mean of 1 at 688.70 and 2 at 689.78 in r²SCAN; its sort is unchecked against measurements", "r²SCAN": 689.42, "HSE06": 689.28, "PBEsol": 689.43}, {"member": "bare GaN(10-10)", "note": "1s of F, bonded to N of the surface; its own record has a doubt; its sort is unchecked against measurements. Its energy was slow to settle, probably as electrons drifted into a level that the hole pulls down, so every functional's value may include some or all of that transfer.", "r²SCAN": 690.6, "HSE06": 690.63, "PBEsol": 690.66}], "agreement": {"margin": 0.1, "all methods": {"on_each_member's_sign": {"agree": 2, "disagree": 0}, "on_each_pair's_order": {"agree": 1, "disagree": 0}}, "HSE06 against r²SCAN": {"on_each_member's_sign": {"agree": 2, "disagree": 0}, "on_each_pair's_order": {"agree": 1, "disagree": 0}, "mean_difference": -0.055, "mean_absolute_difference_as_percent_of_the_mean_size": 0.0, "mean_absolute_difference_in_changes_between_members_as_percent_of_their_mean_size": 14.4}, "PBEsol against r²SCAN": {"on_each_member's_sign": {"agree": 2, "disagree": 0}, "on_each_pair's_order": {"agree": 1, "disagree": 0}, "mean_difference": 0.035, "mean_absolute_difference_as_percent_of_the_mean_size": 0.0, "mean_absolute_difference_in_changes_between_members_as_percent_of_their_mean_size": 4.2}}}, {"quantity": "shift from free SF6's F bonded to S, in eV", "methods_and_checks": ["Plane-wave PAW DFT in VASP 6.6.1, as the difference of total energies with and without a core hole, corrected on a surface for the hole's periodic images. Each functional takes the same structure, which r²SCAN+rVV10 in our DFT code relaxed, mostly from a learned potential's proposal. Each element's binding energies are tied to one measured line, so the functionals' agreement on their size shows little, and it's their changes between members that test them. The runs have a frozen core, and on our test molecules r²SCAN's 2p shifts of Al, Si, P and S were on average 6 to 7% larger than all-electron PySCF's, by up to 0.6 eV, and some metals' were off by as large a share or more. A small shift whose initial- and final-state parts nearly cancel can be off by a larger one. A member with unlike atoms of an element gives the sort that its note names. Unless the quantity names an element, that atom can be of another element from one member to the next, as the one that binds comes first. Outside metals each face has its own zero, its vacuum level, so a change of binding energy between faces includes that of their potentials, and spectra wouldn't show it as it stands. Members can differ in their site and coverage, and their own records have the known errors."], "members": [{"member": "bare AlN(10-10)", "note": "1s of F, bonded to Al of the surface; the mean of 1 at -6.18 and 2 at -5.10 in r²SCAN; counted from free SF6's F bonded to S; its sort is unchecked against measurements", "r²SCAN": -5.46, "HSE06": -5.61, "PBEsol": -5.36}, {"member": "bare GaN(10-10)", "note": "1s of F, bonded to N of the surface; counted from free SF6's F bonded to S; its own record has a doubt; its sort is unchecked against measurements. Its energy was slow to settle, probably as electrons drifted into a level that the hole pulls down, so every functional's value may include some or all of that transfer.", "r²SCAN": -4.28, "HSE06": -4.26, "PBEsol": -4.14}], "agreement": {"margin": 0.1, "all methods": {"on_each_member's_sign": {"agree": 2, "disagree": 0}, "on_each_pair's_order": {"agree": 1, "disagree": 0}}, "HSE06 against r²SCAN": {"on_each_member's_sign": {"agree": 2, "disagree": 0}, "on_each_pair's_order": {"agree": 1, "disagree": 0}, "mean_difference": -0.065, "mean_absolute_difference_as_percent_of_the_mean_size": 1.7, "mean_absolute_difference_in_changes_between_members_as_percent_of_their_mean_size": 14.4}, "PBEsol against r²SCAN": {"on_each_member's_sign": {"agree": 2, "disagree": 0}, "on_each_pair's_order": {"agree": 1, "disagree": 0}, "mean_difference": 0.12, "mean_absolute_difference_as_percent_of_the_mean_size": 2.5, "mean_absolute_difference_in_changes_between_members_as_percent_of_their_mean_size": 3.4}}}, {"quantity": "shift from the substrate's own line, of a surface atom that the species has changed, in eV", "methods_and_checks": ["Plane-wave PAW DFT in VASP 6.6.1, as the difference of total energies with and without a core hole, corrected on a surface for the hole's periodic images. Each functional takes the same structure, which r²SCAN+rVV10 in our DFT code relaxed, mostly from a learned potential's proposal. Each element's binding energies are tied to one measured line, so the functionals' agreement on their size shows little, and it's their changes between members that test them. The runs have a frozen core, and on our test molecules r²SCAN's 2p shifts of Al, Si, P and S were on average 6 to 7% larger than all-electron PySCF's, by up to 0.6 eV, and some metals' were off by as large a share or more. A small shift whose initial- and final-state parts nearly cancel can be off by a larger one. A member with unlike atoms of an element gives the sort that its note names. Unless the quantity names an element, that atom can be of another element from one member to the next, as the one that binds comes first. Outside metals each face has its own zero, its vacuum level, so a change of binding energy between faces includes that of their potentials, and spectra wouldn't show it as it stands. Members can differ in their site and coverage, and their own records have the known errors."], "members": [{"member": "bare AlN(10-10)", "note": "2p3/2 of surface Al bonded to 3 N, and to F of the species; the mean of 1 at -0.02 and 2 at 0.85 in r²SCAN; its sort is unchecked against measurements", "r²SCAN": 0.56, "HSE06": 0.59, "PBEsol": 0.52}, {"member": "bare GaN(10-10)", "note": "2p3/2 of surface Ga bonded to 3 N, and to F of the species; its sort is unchecked against measurements", "r²SCAN": 0.43, "HSE06": 0.5, "PBEsol": 0.39}], "agreement": {"margin": 0.1, "all methods": {"on_each_member's_sign": {"agree": 2, "disagree": 0}, "on_each_pair's_order": {"agree": 0, "disagree": 0, "too_close_to_tell": 1}}, "HSE06 against r²SCAN": {"on_each_member's_sign": {"agree": 2, "disagree": 0}, "on_each_pair's_order": {"agree": 0, "disagree": 0, "too_close_to_tell": 1}, "mean_difference": 0.05, "mean_absolute_difference_as_percent_of_the_mean_size": 10.1, "mean_absolute_difference_in_changes_between_members_as_percent_of_their_mean_size": 30.8}, "PBEsol against r²SCAN": {"on_each_member's_sign": {"agree": 2, "disagree": 0}, "on_each_pair's_order": {"agree": 1, "disagree": 0}, "mean_difference": -0.04, "mean_absolute_difference_as_percent_of_the_mean_size": 8.1, "mean_absolute_difference_in_changes_between_members_as_percent_of_their_mean_size": 0.0}}}]}